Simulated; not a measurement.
{"formula": "ThC2", "space_group": "C2/c", "property": "relaxed structure and formation energy", "method": {"name": "r²SCAN", "program": "our DFT code", "known_error": "On alloys and other crystals with few anions or none in our tests, it missed measured formation enthalpies by 0.05 eV per atom and volumes by 1.5% on average. Its competing phases and elements may have used any of our builds. Put on one zero, their energies agreed within 0.13 meV per atom in nine of ten, but about one magnetic run in fifty ended in another state."}, "notes": ["A learned potential took the relaxation's first steps, and DFT finished it. No distortion of lower symmetry was looked for, except any that an order of spins or orbitals brings, so the crystal may be unstable against one.", "The values with spin–orbit coupling rest on a further run, with no atom moved. All the others leave it out. In our tests on ThN and ThTe, the coupling raised the formation energy by 0.01 eV per atom in our DFT code, but by 0.06 and 0.03 in VASP.", "The hull is built from a list of measured and predicted phases of these elements, in the same method. Most of those were relaxed by a learned potential and then loosely by DFT, which in a few left the potential's cell as it was.", "In our tests the cohesive energies of Th to Cm missed by up to 1 eV per atom.", "The states at the Fermi level are averaged over about 0.1 eV.", "The formation energy is relative to fcc Th and graphite.", "Thorium has no stable isotope, so this crystal is radioactive."], "structure": {"cell": {"a": 6.732, "b": 4.255, "c": 6.749, "beta": 103.49}, "sites": [["Th", "4e", 0, 0.2109, 0.25], ["C", "8f", 0.1992, 0.3673, 0.947]], "relaxed_in": "r²SCAN", "before_relaxation": {"source": "a calculated one from the Materials Project", "space_group": "C2/c", "cell": {"a": 6.728, "b": 4.269, "c": 6.728, "beta": 103.74}, "sites": [["Th", "4e", 0, 0.2111, 0.25], ["C", "8f", 0.1994, 0.3677, 0.9469]]}}, "values": {"formation_energy_eV_per_atom": -0.393, "energy_above_hull_meV_per_atom": 0, "cohesive_energy_eV_per_atom": 7.45, "band_gap_eV": 0.0, "states_at_fermi_level_per_eV_per_atom": 0.34, "unenhanced_sommerfeld_coefficient_mJ_per_K2_per_mol_of_atoms": 0.79, "density_g_per_cm3": 9.05, "volume_Å3_per_atom": 15.67, "magnetic_order": "none", "formation_energy_with_spin_orbit_eV_per_atom": -0.386, "band_gap_with_spin_orbit_eV": 0.0, "states_at_fermi_level_with_spin_orbit_per_eV_per_atom": 0.33, "dimensions_of_bonding": 3, "is_polar": false, "nearest_neighbours_Å": {"C–C": 1.32, "Th–C": 2.44}, "neighbours": {"Th": "10 C at 2.44 to 2.96 Å and 6 Th (2 at 3.82 and 4 at 3.98 Å)", "C": "1 C at 1.32 Å and 5 Th at 2.44 to 2.96 Å"}, "lowest_mixture_of_other_formulas": [{"formula": "Th2C3", "space_group": "I-43d", "share_of_atoms": 0.833, "formation_energy_eV_per_atom": -0.379, "structure_is_from": "the Materials Project"}, {"formula": "C", "share_of_atoms": 0.167}], "energy_above_that_mixture_meV_per_atom": -77}, "measured": ["The measured pressure of the first change of structure is about 9.02 GPa, to a C2/m structure, complete by 11.66 GPa, at 300 K, by synchrotron x-ray diffraction, on a polycrystal (Guo et al., Scientific Reports, 2017).", "Measured: band gap 0 eV (metallic, no gap).", "Measured: cohesive energy 7.35 eV per atom (monoclinic, atomization energy from thermochemical data at 298 K).", "Measured: density 8.96 g/cm³ (monoclinic).", "Measured: formation enthalpy -0.4049 eV/atom (monoclinic, 298 K).", "Measured: formation enthalpy -117.2 kJ/mol (monoclinic, 298 K).", "Measured: formation enthalpy -117.2 kJ/mol, or -0.4049 eV/atom (monoclinic, 298 K).", "Measured: volume 14.69 Å³/atom (diffraction)."], "notes_on_the_results": {"notes": ["Through its 10 C, Th shares faces with 6 Th, and edges with 10 Th.", "Learned potentials relaxed some other structures of this formula and put them higher, and DFT didn't calculate them, so one may still be lower. The nearest are in space groups I4/mmm and Pa-3, and are estimated to lie about 20 and 350 meV per atom higher.", "The relaxed crystal is itself among the listed phases, one from the Materials Project, and the Materials Project or the COD lists a sample in its space group.", "No lower state came from starting with parallel spins."]}, "run_times": {"relaxation_and_ground_state": ["Our DFT code, r²SCAN single point, 5 runs (6 atoms): from 7 s (405 k-points, light settings) to 10 s (405 k-points, spin-polarised, light settings) on 4 vCPUs (AMD EPYC), summing to 44 s.", "Our DFT code, r²SCAN relaxation, 2 runs (6 atoms, 6 steps): 6 s (486 k-points) and 11 s (1,014 k-points) on 16 vCPUs (AMD EPYC).", "Our DFT code, r²SCAN single point with band energies (6 atoms, 500 k-points, bands at 649 k-points): 10 s on 16 vCPUs (AMD EPYC).", "Our DFT code, r²SCAN single point with density of states (6 atoms, 240 k-points, 1,920-point k-mesh for the density of states): 6 s on 16 vCPUs (AMD EPYC).", "Our DFT code, r²SCAN+SOC single point with density of states (6 atoms, 240 k-points, 1,920-point k-mesh for the density of states): 19 s on 16 vCPUs (AMD EPYC).", "Together these used 17 vCPU-minutes."]}}